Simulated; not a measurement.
{"formula": "Na4CrSbO6", "space_group": "C2", "property": "band gap and magnetic moments under pressure", "method": {"name": "r²SCAN+U (U = 1 eV on Cr), from cells of slightly less and more volume with the shape and atoms relaxed, at 0 K", "program": "dft", "known_error": "In our tests of r²SCAN on nine mostly stiff crystals without moments, the gap's dE/d ln V was on average 1.0 eV from the measured one and its dE/dP 7 meV per GPa, though a soft crystal's error per GPa can be many times that, and those tests say nothing of a magnet's slopes."}, "notes": ["The slopes leave out spin–orbit coupling, which can change them.", "The remaining notes are on the crystal's structure and ground state.", "In our tests on oxides, the gap in r²SCAN with a U missed measured ones by 0.5 eV on average, and was about as often too wide as too narrow.", "r²SCAN+U can choose the wrong magnetic order, or give one to a crystal that really has none."], "structure": {"cell": {"a": 5.383, "b": 9.318, "c": 5.676, "beta": 108.78}, "sites": [["Na", "2a", 0, 0, 0], ["Na", "2a", 0, 0.3152, 0], ["Na", "2a", 0, 0.6655, 0], ["Na", "2b", 0, 0.1587, 0.5], ["Cr", "2b", 0, 0.8264, 0.5], ["Sb", "2b", 0, 0.4918, 0.5], ["O", "4c", 0.1991, 0.6571, 0.707], ["O", "4c", 0.2412, 0.474, 0.2938], ["O", "4c", 0.2467, 0.8455, 0.2934]], "relaxed_in": "r²SCAN+U (U = 1 eV on Cr)", "starting_structure": "a calculated one from the Open Quantum Materials Database"}, "values": {"gap_slope_with_pressure_meV_per_GPa": 36.3, "gap_slope_with_log_volume_eV": -3.67, "least_direct_gap_slope_with_log_volume_eV": -3.69, "log_moment_slope_with_log_volume": 0.11, "hydrostatic_bulk_modulus_GPa": 101}, "ground_state": {"method": "r²SCAN+U", "program": "dft", "energy_above_hull_meV_per_atom": 0, "band_gap_eV": 2.97, "band_gap_with_spin_orbit_eV": 2.97, "magnetic_order": "antiferromagnetic"}, "notes_on_the_results": {"notes": ["With 2% less and more volume (steps of 0.02 in ln V), and the shape and atoms relaxed, in the same magnetic order, the pressure changes by +2.12 and −1.93 GPa, which is a bulk modulus of 101 GPa. Each 1% of volume changes a by 0.27%, b by 0.28% and c by 0.45%, and the angles too.", "The r²SCAN+U gap changes by +74 meV when squeezed and by −73 meV when stretched, so dE/d ln V is −3.67 eV and dE/dP is 36.3 meV per GPa.", "The least direct gap changes by +74 meV when squeezed and by −73 meV when stretched, so its dE/d ln V is −3.69 eV and its dE/dP is 36.4 meV per GPa.", "The integral of the spin density's size, which is 0.27 μB per atom, changes by −0.22% when squeezed and by +0.22% when stretched, so d ln m/d ln V is 0.11."]}, "run_times": {"this_property": ["r²SCAN+U relaxation in a fixed cell, 9 runs (24 atoms, 168 k-points, spin-polarised): from 69 s (4 steps) to 3.9 min (5 steps) on 16 vCPUs, summing to 26 min.", "r²SCAN+U single point with band energies, 3 runs (24 atoms, 168 k-points, bands at 68 k-points, spin-polarised): 68 to 86 s each on 16 vCPUs (Intel Xeon), summing to 3.8 min.", "Together these used 7.9 vCPU-hours."]}}